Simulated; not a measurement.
{"formula": "VO(OH)2", "space_group": "C2/c", "property": "relaxed structure and formation energy", "method": {"name": "r²SCAN+U+rVV10 (U = 1 eV on V)", "program": "dft", "known_error": "On oxides and halides with a U in our tests, it missed measured formation enthalpies by 0.03 eV per atom and volumes by 2% on average. Its competing phases and elements may have used any of our builds. Put on one zero, their energies agreed within 0.13 meV per atom in nine of ten, but about one magnetic run in fifty ended in another state."}, "notes": ["A learned potential took the relaxation's first steps, and DFT finished it. No distortion of lower symmetry was looked for, except any that an order of spins or orbitals brings, so the crystal may be unstable against one.", "The hull is built from a list of measured and predicted phases of these elements, in the same method. Most of those were relaxed by a learned potential and then loosely by DFT, which in a few left the potential's cell as it was.", "The energies of the metals with a U, and of O₂, F₂ and Cl₂, each have a shift that is fitted to measured formation enthalpies.", "The formation energy leaves out zero-point energy, which matters with so much hydrogen.", "A label such as O1 counts that element's sites, in the structure's order.", "The formation energy is relative to V's fitted energy, O₂'s fitted energy and H₂ molecules.", "Our list of phases has no other structure of this formula, so none was compared.", "In our tests on six oxides and oxyhalides of Ti or V with one d electron, the gap in r²SCAN with a U was 0.1 to 0.7 eV too narrow in three, but about 0.8 too wide in the three whose measured gaps are only 0.1 to 0.2 eV.", "r²SCAN+U+rVV10 can choose the wrong magnetic order, or give one to a crystal that really has none.", "A U can give moments to a compound with one d electron that really has none, as it does the metal SrVO₃, and VO₂, whose ions really pair."], "caution": "Some of these results are doubtful; see the notes after them.", "values": {"formation_energy_eV_per_atom": -1.782, "energy_above_hull_meV_per_atom": 0, "band_gap_eV": 1.48, "gap_is_direct": false, "least_direct_gap_eV": 1.66, "density_g_per_cm3": 3.35, "volume_Å3_per_atom": 8.34, "magnetic_order": "ferromagnetic", "kind_of_order_is_decided_in_this_method": false, "net_moment_μB_per_formula_unit": 1.0, "dimensions_of_bonding": 2, "is_polar": false, "nearest_neighbours_Å": {"O–H": 1.0, "V–O": 1.63}, "neighbours": {"V": "6 O (1 at 1.63 and 5 at 2.00 to 2.22 Å) [VO₆ octahedron, uneven bonds, angles 80 to 99°]", "O1": "2 V at 1.63 and 2.22 Å (180° apart)", "O2": "1 H at 1.00 Å and 2 V at 2.00 and 2.01 Å (V–O–V 100°)", "H": "1 O at 1.00 Å, facing 1 O at 1.62 Å (O–H···O 172°)"}, "shortest_distances_of_other_pairs_Å": {"V–V": 3.07}, "lowest_mixture_of_other_formulas": [{"formula": "H2O", "space_group": "R-3", "share_of_atoms": 0.5, "formation_energy_eV_per_atom": -1.085, "structure_is_from": "the Materials Project"}, {"formula": "VO2", "space_group": "P2_1/c", "share_of_atoms": 0.5, "formation_energy_eV_per_atom": -2.473, "structure_is_from": "our own calculations"}], "energy_above_that_mixture_meV_per_atom": -3}, "measured": ["Measured: density 3.24 g/cm³ (duttonite, calculated from X-ray cell)."], "structure": {"cell": {"a": 10.465, "b": 3.845, "c": 6.004, "beta": 124.03}, "sites": [["V", "4e", 0, 0.0841, 0.25], ["O", "4e", 0, 0.5071, 0.25], ["O", "8f", 0.1484, 0.002, 0.1455], ["H", "8f", 0.2251, 0.1898, 0.7387]], "relaxed_in": "r²SCAN+U+rVV10 (U = 1 eV on V)", "before_relaxation": {"source": "a calculated one from the Materials Project", "space_group": "C2/c", "cell": {"a": 10.791, "b": 3.815, "c": 6.186, "beta": 124.47}, "sites": [["V", "4e", 0, 0.0643, 0.25], ["O", "4e", 0, 0.5076, 0.25], ["O", "8f", 0.1479, 0.0024, 0.1467], ["H", "8f", 0.224, 0.1938, 0.7341]]}}, "notes_on_the_results": {"notes": ["Another state ties with parallel spins, which are shown by convention.", "Through its 6 O, V shares edges with 2 V, and corners with 2 V (V–O–V 180°).", "The strongest bonds, judged by their lengths, form layers, and the shortest contact between those is O–H at 1.62 Å. Between atoms other than H it is O–O at 2.61 Å.", "The relaxed crystal is itself among the listed phases, one from the Materials Project, and the Materials Project or the COD lists a sample in its space group.", "The magnetic order is undecided, since the lowest states are too close to rank with confidence.", "The gap depends on the order: in r²SCAN+U+rVV10 and on the same k-points, another state, with opposed spins and no net moment, has a gap that is 0.28 eV wider.", "Occupations of the d shells' natural orbitals, out of 1 for each spin, with U = 1 eV on V: V, majority 0.99, 0.36, 0.30, 0.27, 0.25 and minority 0.30, 0.24, 0.22, 0.20, 0.07.", "The electrons with a U may settle in several states, and this is the lowest that a search found in this cell.", "The band gap is indirect, from the zone-boundary point k = (0.5, 0.5, −0.5) to the zone-boundary point k = (1, 0, 0). Both edges of the gap belong to the majority spin. The least direct gap within one spin lies at the zone-boundary point k = (1, 0, 0). Here k is in the reciprocal axes of the conventional cell."]}, "run_times": {"relaxation_and_ground_state": ["r²SCAN+U+rVV10 single point, 12 runs (12 atoms): from 6 s (72 k-points, light settings) to 11 s (80 k-points, spin-polarised, light settings) on 4 vCPUs, summing to 95 s.", "r²SCAN+U+rVV10 single point, 9 runs (spin-polarised, light settings): from 5 s (24 atoms, 36 k-points) to 8 s (48 atoms, 20 k-points) on 16 vCPUs (AMD EPYC), summing to 55 s.", "r²SCAN+U+rVV10 search for the lowest filling of the orbitals, 2 runs (12 atoms, 36 k-points, spin-polarised, light settings): 8 to 9 s each on 4 vCPUs (AMD EPYC).", "r²SCAN+U+rVV10 relaxation, 7 runs (spin-polarised): from 9 s (12 atoms, 96 k-points, 10 steps) to 32 s (48 atoms, 120 k-points, 2 steps) on 16 vCPUs (AMD EPYC), summing to 2.2 min.", "r²SCAN+U+rVV10 single point with band energies, 2 runs (12 atoms, 480 k-points, spin-polarised): 8 s (bands at 12 k-points) and 14 s (bands at 166 k-points) on 16 vCPUs (AMD EPYC).", "Together these used 63 vCPU-minutes."]}}